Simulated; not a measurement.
{"fragment": "Ir(CO)2", "formula": "IrC2O2", "face": "Ir(211)", "about": "Part of a network of reactions for the thermal atomic layer deposition of Ir on itself. The slab was cut from the crystal at rev-vdW-DF2's lattice (a = 3.859 Å), and is 8.5 Å thick, with its lowest 50% of atoms held. It has (111) terraces three atoms wide, between (100) steps. In rev-vdW-DF2's tests of this slab with Cl, CO and an adatom, a finer k-mesh than the energies' moved an energy of adsorption by up to 0.008 eV (0.4%), a wider cell (where the site was the same) by 0.009 eV (0.5%), and more held layers by 0.02 eV (1.2%), where the percentages are of those energies' mean size.", "method": "Plane-wave PAW DFT. rev-vdW-DF2 made the structures and vibrations, from starts that learned potentials proposed, and r²SCAN+rVV10, optB88-vdW and RPBE are single points on those structures. optB88-vdW is close kin to rev-vdW-DF2, so their agreement shows little, and RPBE has no dispersion, so it binds large fragments too weakly. A star marks what is adsorbed. Each fragment is alone in its cell on a clean face, where a film that grows is crowded and rough. Energies are electronic, with no zero-point energy unless they say so. The slab is Ir72, with its lowest 36 atoms held, in a cell of 1.09 nm² by 25 Å, with a dipole correction. Its k-mesh is 2×2 shifted for structures and 3×3 shifted for energies, which are extrapolated from a Gaussian smearing of 0.2 eV. Each energy had a search for lower electronic states. rev-vdW-DF2's also tested for a magnet, and the other methods have spin only where it found one. Free molecules and solids were relaxed in rev-vdW-DF2 too, in cells and meshes of their own, and each method has one cutoff for them and the slab. Atoms count as bonded within 1.22 times the sum of their covalent radii plus 0.1 Å, and hollows of different stacking aren't told apart. Wavenumbers are with the slab held still, so by the reduced mass the stretch of a bond to one of its atoms is too low, by up to about half where that atom is much the lighter.", "search": "The learned potential PET-MAD relaxed 112 starts, which were made by docking it at random sites. It then tried 96 changes to the lowest. Another learned potential relaxed 144 more starts. DFT relaxed 5 of the proposed structures.", "known_errors": ["Against 9 binding energies of H, O and small molecules on Ru, Rh and Ir, derived from measurements, the mean absolute error was 0.33 eV (29% of the mean size) in rev-vdW-DF2, 0.49 (43%) in r²SCAN+rVV10, 0.33 (29%) in optB88-vdW and 0.29 (25%) in RPBE. In rev-vdW-DF2, all of them were too strong. RPBE's error is mostly that of NH₃ and two alkanes, which it binds too weakly or not at all. In rev-vdW-DF2, 7 differences between them of over 0.2 eV (0.61 on average) were 25% off, and 100% had the right sign. So rev-vdW-DF2 missed our pass mark (0.2 eV and 25%, with differences under 50% off and 85% right in sign). Trends between faces are barely tested. No measured case had a halogen, a precursor or a large ligand, or was on Mo or a compound.", "In all 26 whole reactions that were checked against tabulated enthalpies (of metal halides, carbonyls and RuO₄), all four methods put the way from the gaseous precursor to the film too far uphill, by a mean 1.6 to 1.9 eV a molecule (47% to 57% of the mean size). Their spread doesn't show this error, and how it's shared among the steps is unknown.", "A random 75 early fragments were searched again, about three times as hard and from another seed. In rev-vdW-DF2 that found a state over 0.1 eV lower (3% of a mean formation energy) in 6 of them, by at most 0.8 eV. The larger ones among them had had about 50 to 65 starts on PET-MAD, where later ones have 112."], "first_starts_that_became_something_else_on_PET-MAD": {"Ir(CO)* + CO*": 2}, "formation_energy_eV": {"reaction": "Ir(solid) + 2 CH4(g) + 2 H2O(g) → Ir(CO)2* + 6 H2(g)", "rev-vdW-DF2": 1.49, "r²SCAN+rVV10": 1.71, "optB88-vdW": 1.34, "RPBE": 2.1, "range": "0.76 eV, 46% of their mean size (0.37 eV without RPBE)", "signs": "agree"}, "in_rev-vdW-DF2": {"bonded": "Ir to 5 Ir; C to 1 Ir", "bonds_to_the_slab_Å": {"Ir1–Ir(s)": [2.66, 2.69, 2.73, 2.74, 2.75], "C2–Ir(s)": [2.04]}, "own_bonds_Å": {"Ir1–C2": 2.04, "C2–O3": 1.18, "Ir1–C4": 1.86, "C4–O5": 1.16}, "bader_charge_e": -0.12, "bader_charges_e": {"Ir1": 0.26, "C2": 0.81, "O3": -1.05, "C4": 0.95, "O5": -1.09}, "work_function_eV": {"clean": 5.53, "with_it": 5.96}, "d_band_centre_of_the_bonded_atoms_when_clean_eV": -2.1, "largest_move_of_a_slab_atom_Å": 0.1, "wavenumbers_cm-1": "40 47 62 87 106 124 209 326 384 393 447 487 504 1807 1994", "poses_and_their_eV_above_it_on_the_structures_mesh": [["Ir to 5 Ir; C to 1 Ir", 0.0], ["Ir to 5 Ir", 0.07], ["Ir to 5 Ir; C to 1 Ir", 0.36]], "structure_Å": "Ir1 0.00 0.00 0.88; C2 -1.79 -0.11 1.85; O3 -2.22 0.14 2.92; C4 1.13 -0.29 2.33; O5 1.84 -0.48 3.22; Ir(s) -1.01 0.94 -1.40; Ir(s) 1.14 -0.82 -1.41; Ir(s) 1.44 1.76 -0.64; Ir(s) -2.50 -0.86 0.10; Ir(s) -0.31 -2.58 0.03"}, "run_times": ["a search for a fragment's poses with the learned potential PET-MAD (77 atoms): 619 s on 16 vCPUs (Intel Xeon).", "relaxations with a learned potential, and not DFT (77 atoms): 40 s on one shared H100.", "rev-vdW-DF2 relaxation of a slab, 6 runs (72 to 77 atoms): 37 to 308 s each on 16 vCPUs (AMD EPYC).", "rev-vdW-DF2 single point on a slab, with a search for lower electronic states, 4 runs (72 to 77 atoms): 23 to 734 s each on 16 vCPUs (AMD EPYC, Intel Xeon).", "r²SCAN+rVV10 single point on a slab, with a search for lower electronic states, 2 runs (72 to 77 atoms): 120 to 320 s each on 16 vCPUs (AMD EPYC, Intel Xeon).", "optB88-vdW single point on a slab, with a search for lower electronic states, 2 runs (72 to 77 atoms): 48 to 343 s each on 16 vCPUs (AMD EPYC, Intel Xeon).", "RPBE single point on a slab, with a search for lower electronic states, 2 runs (72 to 77 atoms): 37 to 118 s each on 16 vCPUs (AMD EPYC, Intel Xeon).", "rev-vdW-DF2 force constants of an adsorbate by finite differences in the DFT code (77 atoms): 1,514 s on 16 vCPUs (Intel Xeon)."]}